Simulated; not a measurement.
{"material": "amorphous SiO₂/largely crystalline HfO₂ with an oxide layer of 75% V and 25% Ge", "family": "dipole layers between amorphous silica and largely crystalline hafnia", "design": {"dopant": "Ge", "codopant": "V", "share": 75}, "added_cations_1e14_per_cm2": {"Ge": 1.81, "V": 5.44}, "method": "Learned potentials made this structure. NEP89 quenched the two films, and PET-MAD relaxed them, and then, with every mass set to 25 u, melted the middle of the stack at 5000 K, held it at 3200 K for 4.5 ps, cooled it to 1400 K in 9 ps and then to 100 K, and relaxed it. r²SCAN at 500 eV (PAW, Γ point, dipole correction) then relaxed it for up to 12 steps, towards 0.12 eV/Å. Atoms tagged 0 stayed where the potentials put them, and those tagged 2 moved as one body. The undoped stacks' and crystalline oxides' values were calculated beforehand in the DFT code, with the same PAW files. A threshold shift is the vacuum step of a blank, which is the same stack with a layer of HfO₂, less this stack's.", "check_against_measurements": "This method missed its check: for six elements, differences between mean shifts were 0.32 V off, where 0.25 was allowed and predicting no change gives 0.44. That supports a large change's direction, and not its size. The other quantities are unchecked. No measured shift was compared for Ge. No measured shift was compared for V.", "limits": "There is no silicon channel, gate metal or fixed charge, and the layer was put at the interface by hand. The potentials have no explicit long-range electrostatics. PET-MAD's energies favour large dipoles more than r²SCAN's do, so it probably exaggerates differences between layers. The slab's free faces can set its gap. The melt's height is fixed by an assumed volume for each oxide, which the added thickness mostly repeats.", "note": "This is one small glass. Its step scatters from glass to glass by 0.6 to 1.2 V, depending on the layer, so only the mean of many is a prediction. A state's shares are as the DFT code divides it among the atoms, and another division would give other shares.", "zero_of_the_shifts": "The blank only adds HfO₂ to HfO₂, which should shift nothing, yet its vacuum step lies 0.26 ± 0.05 V from that of the stack with no layer, for an unknown cause. So the zero of these shifts is unsure by about that much, and those from the blank were mostly more negative than the measured ones.", "threshold_shift_of_all_cells_V": {"mean": -0.283, "standard_error": 0.065, "cells": 126, "mean_from_the_stack_with_no_layer": -0.012}, "r2SCAN": {"vacuum_step_hafnia_less_silica_eV": -1.722, "slab_gap_eV": 1.625, "highest_filled_state_shares": {"Si": 0.0, "O": 0.95, "Hf": 0.05, "V": 0.0, "Ge": 0.0}, "lowest_empty_state_shares": {"Si": 0.01, "O": 0.28, "Hf": 0.01, "V": 0.7, "Ge": 0.0}, "threshold_shift_V": 0.178, "largest_force_left_eV_per_angstrom": 0.093, "dopants": {"Ge": {"effective_coordination_number": 4.33, "oxygen_bond_angstrom": 1.791, "share_of_its_oxygens_on_Si": 0.22, "share_of_its_oxygens_on_Hf": 0.56}, "V": {"effective_coordination_number": 3.75, "oxygen_bond_angstrom": 1.723, "share_of_its_oxygens_on_Si": 0.14, "share_of_its_oxygens_on_Hf": 0.48}}, "Si_O_Si_bridges": 44, "oxygens_on_one_Si": 8, "O_O_bonds": 0}, "structure_from_the_learned_potentials": {"cell_angstrom": [10.5, 10.5, 30.0], "elements": "Si O Si Si Si O O O O Si O O Si O O O O O Si O O Si O O Si Si O Si O Si O O O O Si O O Si O Si O O O Si Si O Si Si Si O Si O O O Si O O O O O O O O Si O O O O O Si O O Hf O Hf O O O O O O Hf O O O Hf Hf O Hf O O Hf Hf Hf O O Hf O Hf O O Hf Hf Hf O Hf O O O Hf O O Hf Hf Hf O O O O O O Hf O O Hf O O O O O O O O O O Hf O O Hf Hf O O O O V O O O O O O V O O O O Ge O O O O V Ge O V O V V O O O", "tags": "000010011100010000011100110110011101101110000110110000111001101111001000221212122212212122222111211121122122221122122121122111222221111112111111111111111111111111111111111", "positions_angstrom": [[8.664, 9.329, 6.475], [10.185, 8.838, 6.414], [7.684, 6.596, 6.328], [7.259, 2.282, 8.754], [9.079, 6.191, 13.378], [2.057, 10.131, 6.396], [5.978, 1.662, 7.96], [3.976, 5.723, 13.545], [8.14, 4.912, 13.048], [2.787, 2.372, 9.309], [9.453, 3.037, 5.481], [3.985, 9.291, 7.871], [4.941, 5.082, 6.501], [8.321, 10.149, 11.945], [10.035, 4.465, 7.73], [1.264, 8.725, 8.459], [8.048, 9.364, 7.995], [1.68, 3.224, 8.527], [7.469, 8.053, 8.794], [3.606, 9.219, 12.724], [3.291, 7.644, 9.75], [2.573, 10.113, 13.59], [6.226, 5.941, 5.985], [8.746, 0.332, 5.864], [5.212, 4.382, 9.474], [3.903, 4.867, 12.123], [8.416, 2.32, 7.638], [8.757, 1.086, 11.322], [4.138, 3.183, 9.525], [5.539, 1.998, 6.414], [4.389, 0.881, 6.144], [0.033, 5.865, 12.707], [0.95, 7.374, 10.824], [7.797, 1.471, 10.061], [3.386, 0.126, 7.185], [2.194, 1.927, 10.727], [0.348, 4.954, 10.136], [2.026, 5.938, 6.348], [8.842, 2.226, 12.471], [4.998, 9.704, 11.987], [6.708, 3.728, 9.326], [6.88, 1.986, 5.491], [7.811, 8.13, 5.726], [4.512, 8.522, 9.172], [0.859, 4.606, 8.644], [10.277, 0.904, 10.787], [1.31, 0.68, 11.211], [1.22, 8.806, 6.838], [0.944, 5.844, 11.361], [4.954, 5.206, 10.874], [9.922, 4.499, 6.101], [8.8, 5.603, 5.706], [1.813, 5.718, 7.949], [5.887, 7.891, 8.653], [7.747, 8.638, 11.855], [1.516, 9.135, 14.362], [0.869, 1.695, 20.886], [4.932, 5.23, 8.104], [3.539, 5.602, 5.882], [1.875, 9.794, 10.629], [5.276, 0.68, 12.552], [0.9, 5.006, 5.585], [4.866, 9.597, 10.366], [1.825, 8.36, 9.91], [7.917, 8.097, 10.329], [8.547, 7.596, 12.79], [4.967, 3.49, 6.19], [1.839, 7.519, 6.095], [1.582, 0.607, 12.803], [8.409, 1.913, 6.067], [7.998, 6.759, 7.942], [3.024, 1.074, 8.429], [6.334, 5.194, 22.993], [7.445, 3.444, 22.703], [2.293, 1.683, 19.278], [10.167, 10.441, 22.505], [2.319, 6.865, 15.59], [7.776, 1.695, 24.517], [3.58, 3.392, 19.037], [4.967, 1.691, 24.469], [10.166, 3.437, 22.501], [3.669, 10.441, 24.092], [9.172, 7.3, 18.501], [2.197, 10.44, 22.7], [7.447, 10.446, 22.703], [10.184, 6.95, 20.297], [1.082, 1.691, 22.982], [3.491, 5.556, 20.281], [1.084, 8.691, 22.985], [2.525, 8.692, 24.515], [2.524, 1.694, 24.508], [8.922, 3.441, 24.09], [1.084, 5.19, 22.983], [4.41, 3.286, 17.136], [3.787, 10.442, 18.727], [10.334, 8.054, 16.369], [6.334, 8.695, 22.991], [6.033, 8.668, 20.986], [3.97, 0.197, 16.654], [0.678, 5.23, 20.769], [4.918, 10.444, 22.509], [2.148, 5.096, 18.886], [9.945, 3.338, 20.273], [8.921, 10.443, 24.092], [7.778, 5.192, 24.519], [4.866, 2.116, 13.902], [10.219, 1.692, 24.461], [4.968, 5.192, 24.468], [2.196, 6.941, 22.701], [6.331, 1.694, 22.992], [9.174, 3.104, 18.131], [5.07, 8.983, 16.387], [3.67, 6.94, 24.093], [3.667, 3.441, 24.092], [10.011, 0.064, 20.359], [10.164, 6.94, 22.501], [4.968, 8.691, 24.465], [7.947, 5.339, 17.294], [2.525, 5.191, 24.514], [4.048, 7.574, 18.431], [3.564, 8.732, 20.66], [8.924, 6.941, 24.093], [7.778, 8.697, 24.518], [3.662, 1.576, 20.708], [4.84, 7.047, 20.4], [7.545, 8.032, 16.86], [4.916, 6.942, 22.508], [10.22, 5.189, 24.458], [4.916, 3.441, 22.51], [2.197, 3.443, 22.696], [10.22, 8.686, 24.461], [6.658, 2.76, 14.099], [6.4, 6.82, 18.911], [6.126, 1.671, 20.803], [8.904, 1.678, 20.397], [2.286, 8.793, 19.16], [1.076, 3.368, 19.035], [7.446, 6.945, 22.708], [4.983, 3.292, 20.46], [5.048, 10.386, 20.397], [1.302, 6.992, 18.909], [0.792, 8.64, 20.792], [0.052, 5.121, 17.082], [1.794, 4.494, 14.504], [9.256, 4.126, 16.841], [8.688, 5.086, 19.996], [5.261, 6.317, 16.33], [6.207, 8.668, 12.35], [4.186, 3.706, 15.191], [1.131, 10.488, 19.052], [4.13, 3.326, 12.535], [8.875, 6.99, 16.715], [3.419, 0.52, 14.656], [9.017, 6.369, 15.022], [5.28, 1.621, 16.263], [6.512, 9.741, 18.841], [8.228, 3.288, 13.71], [9.057, 10.186, 18.375], [2.302, 9.215, 16.971], [8.709, 8.79, 20.411], [2.891, 1.86, 17.234], [5.435, 7.579, 17.287], [7.132, 5.185, 19.122], [6.106, 5.141, 20.808], [8.034, 8.974, 18.775], [9.142, 3.36, 15.226], [1.454, 8.247, 15.838], [3.09, 5.178, 15.034], [3.053, 4.895, 17.052], [6.028, 3.853, 18.594], [2.409, 5.223, 11.588]]}, "structure_after_r2SCAN": {"cell_angstrom": [10.5, 10.5, 30.0], "elements": "Si O Si Si Si O O O O Si O O Si O O O O O Si O O Si O O Si Si O Si O Si O O O O Si O O Si O Si O O O Si Si O Si Si Si O Si O O O Si O O O O O O O O Si O O O O O Si O O Hf O Hf O O O O O O Hf O O O Hf Hf O Hf O O Hf Hf Hf O O Hf O Hf O O Hf Hf Hf O Hf O O O Hf O O Hf Hf Hf O O O O O O Hf O O Hf O O O O O O O O O O Hf O O Hf Hf O O O O V O O O O O O V O O O O Ge O O O O V Ge O V O V V O O O", "tags": "000010011100010000011100110110011101101110000110110000111001101111001000221212122212212122222111211121122122221122122121122111222221111112111111111111111111111111111111111", "positions_angstrom": [[8.664, 9.329, 6.475], [10.185, 8.838, 6.414], [7.684, 6.596, 6.328], [7.259, 2.282, 8.754], [9.182, 6.14, 13.275], [2.057, 10.131, 6.396], [5.978, 1.662, 7.96], [4.122, 5.65, 13.486], [8.256, 4.87, 12.906], [2.792, 2.376, 9.302], [9.453, 3.037, 5.481], [3.985, 9.291, 7.871], [4.941, 5.082, 6.501], [8.354, 10.115, 11.916], [10.035, 4.465, 7.73], [1.264, 8.725, 8.459], [8.048, 9.364, 7.995], [1.68, 3.224, 8.527], [7.469, 8.053, 8.794], [3.676, 9.163, 12.656], [3.316, 7.611, 9.731], [2.63, 10.062, 13.497], [6.226, 5.941, 5.985], [8.746, 0.332, 5.864], [5.234, 4.373, 9.452], [3.99, 4.817, 12.067], [8.416, 2.32, 7.638], [8.823, 1.012, 11.231], [4.143, 3.188, 9.521], [5.539, 1.998, 6.414], [4.389, 0.881, 6.144], [0.166, 5.835, 12.706], [0.996, 7.354, 10.814], [7.808, 1.436, 10.036], [3.386, 0.126, 7.185], [2.196, 1.919, 10.72], [0.376, 4.937, 10.145], [2.026, 5.938, 6.348], [9.04, 2.176, 12.338], [5.076, 9.63, 11.944], [6.728, 3.723, 9.319], [6.88, 1.986, 5.491], [7.811, 8.13, 5.726], [4.512, 8.522, 9.172], [0.859, 4.606, 8.644], [10.32, 0.757, 10.659], [1.346, 0.633, 11.152], [1.22, 8.806, 6.838], [1.035, 5.82, 11.336], [5.037, 5.202, 10.849], [9.922, 4.499, 6.101], [8.8, 5.603, 5.706], [1.813, 5.718, 7.949], [5.887, 7.891, 8.653], [7.81, 8.593, 11.83], [1.624, 9.011, 14.249], [1.171, 1.51, 20.701], [4.932, 5.23, 8.104], [3.539, 5.602, 5.882], [1.981, 9.768, 10.599], [5.4, 0.603, 12.47], [0.9, 5.006, 5.585], [4.911, 9.588, 10.338], [1.859, 8.337, 9.888], [7.967, 8.06, 10.31], [8.648, 7.563, 12.751], [4.967, 3.49, 6.19], [1.839, 7.519, 6.095], [1.589, 0.539, 12.754], [8.409, 1.913, 6.067], [7.998, 6.759, 7.942], [3.024, 1.074, 8.429], [6.648, 4.992, 22.802], [7.759, 3.242, 22.512], [2.59, 1.498, 19.107], [10.481, 10.239, 22.314], [2.507, 6.742, 15.471], [8.09, 1.493, 24.326], [3.854, 3.234, 18.901], [5.281, 1.489, 24.278], [10.48, 3.235, 22.31], [3.983, 10.239, 23.901], [9.4, 7.108, 18.381], [2.511, 10.238, 22.509], [7.761, 10.244, 22.512], [10.482, 6.762, 20.124], [1.396, 1.489, 22.791], [3.768, 5.403, 20.132], [1.398, 8.489, 22.794], [2.839, 8.49, 24.324], [2.838, 1.492, 24.317], [9.236, 3.239, 23.899], [1.398, 4.988, 22.792], [4.668, 3.141, 16.984], [4.061, 10.27, 18.54], [10.534, 7.891, 16.274], [6.648, 8.493, 22.8], [6.343, 8.468, 20.789], [4.217, 0.048, 16.468], [0.977, 5.034, 20.571], [5.232, 10.242, 22.318], [2.417, 4.914, 18.766], [10.238, 3.14, 20.078], [9.235, 10.241, 23.901], [8.092, 4.99, 24.328], [5.018, 2.049, 13.779], [10.533, 1.49, 24.27], [5.282, 4.99, 24.277], [2.51, 6.739, 22.51], [6.645, 1.492, 22.801], [9.462, 2.915, 17.934], [5.317, 8.837, 16.195], [3.984, 6.738, 23.902], [3.981, 3.239, 23.901], [10.316, -0.13, 20.178], [10.478, 6.738, 22.31], [5.282, 8.489, 24.274], [8.2, 5.169, 17.14], [2.839, 4.989, 24.323], [4.318, 7.419, 18.25], [3.858, 8.555, 20.483], [9.238, 6.739, 23.902], [8.092, 8.495, 24.328], [3.978, 1.383, 20.526], [5.127, 6.865, 20.221], [7.78, 7.902, 16.728], [5.23, 6.74, 22.317], [10.534, 4.987, 24.267], [5.23, 3.239, 22.319], [2.511, 3.241, 22.506], [10.534, 8.484, 24.27], [6.812, 2.71, 13.9], [6.657, 6.63, 18.725], [6.443, 1.466, 20.61], [9.212, 1.48, 20.201], [2.574, 8.61, 18.985], [1.352, 3.171, 18.836], [7.76, 6.743, 22.518], [5.298, 3.073, 20.278], [5.342, 10.185, 20.204], [1.569, 6.816, 18.729], [1.09, 8.448, 20.608], [0.296, 4.981, 16.907], [1.987, 4.341, 14.439], [9.516, 3.965, 16.67], [8.971, 4.882, 19.813], [5.508, 6.174, 16.157], [6.268, 8.585, 12.32], [4.425, 3.622, 15.072], [1.421, 10.303, 18.877], [4.212, 3.265, 12.453], [9.088, 6.835, 16.597], [3.507, 0.448, 14.549], [9.14, 6.259, 14.924], [5.505, 1.481, 16.044], [6.77, 9.573, 18.644], [8.384, 3.236, 13.541], [9.338, 9.974, 18.199], [2.539, 9.081, 16.801], [8.986, 8.634, 20.265], [3.174, 1.716, 17.088], [5.695, 7.439, 17.107], [7.406, 5.004, 18.949], [6.402, 4.945, 20.62], [8.296, 8.797, 18.639], [9.324, 3.276, 15.034], [1.642, 8.118, 15.713], [3.276, 5.056, 14.964], [3.309, 4.758, 16.933], [6.316, 3.659, 18.407], [2.498, 5.199, 11.544]]}, "run_times": ["melt and quench of 2 cells with the learned potential PET-MAD, 64 runs (171 atoms): 2,425 to 5,981 s each on 4 vCPUs (AMD EPYC, Intel Xeon).", "r²SCAN relaxation, 128 runs (171 atoms): 120 to 1,253 s each on 16 vCPUs (AMD EPYC, Intel Xeon).", "HSE06 single point, 4 runs (171 atoms): 640 to 1,909 s each on 16 vCPUs (AMD EPYC, Intel Xeon)."]}